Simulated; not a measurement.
{"formula": "C10H16CoN2O4S4", "space_group": "P2_1/c", "property": "effective masses", "method": {"name": "r²SCAN+rVV10 without spin–orbit coupling or phonons, as the bare bands' conductivity masses, averaged over each edge's carriers at 300 K", "program": "The DFT code and BoltzTraP2 26.3.1"}, "notes": ["A carrier's mass is the harmonic mean over directions.", "The distance to the next band is the least at one k-point, among the states within 0.1 eV of the edge.", "A density-of-states mass is that of one band with both spins which would hold as many carriers.", "The moments are held in their order, which a real crystal may have lost at 300 K. Another order, even of nearly the same energy, can halve or double a heavy mass.", "Values are capped at 50 mₑ. A heavier mass is only rough, and the interpolation's noise can make it far too light.", "Coordinates of k are in the reciprocal axes of the conventional cell.", "The remaining notes are on the crystal's structure and ground state.", "Without a U, the gap in r²SCAN+rVV10 of a compound with moments on an open d shell can be several times too narrow.", "r²SCAN+rVV10 can choose the wrong magnetic order, or give one to a crystal that really has none."], "caution": "Some of these results are doubtful; see the notes after them.", "values": {"electron_mass_mₑ": 23, "electron_masses_by_direction_mₑ": {"along a": 8.6, "along b": "over 50", "normal to the ab plane": "over 50"}, "electron_density_of_states_mass_mₑ": 8.4, "effective_density_of_conduction_states_at_300_K_per_cm3": 6.1e+20, "conduction_bottom_at": "zone-boundary point k = (0.5, 0, 0)", "distance_to_the_next_conduction_band_of_its_spin_eV": 0.0, "distance_to_the_conduction_bottom_of_the_other_spin_eV": 1.02, "hole_mass_mₑ": 11, "hole_masses_by_direction_mₑ": {"along b": 5.0, "at 9° from c": 22, "at 9° from the normal to the bc plane": "over 50"}, "hole_density_of_states_mass_mₑ": 6.8, "effective_density_of_valence_states_at_300_K_per_cm3": 4.4e+20, "valence_top_at": "near k = (0.34, 0, −0.02)", "distance_to_the_next_valence_band_of_its_spin_eV": 0.0, "distance_to_the_valence_top_of_the_other_spin_eV": 0.16}, "structure": {"cell": {"a": 4.975, "b": 18.703, "c": 8.364, "beta": 98.37}, "sites": [["N", "4e", 0.2636, 0.1097, 0.2057], ["H", "4e", 0.0552, 0.1091, 0.7229], ["H", "4e", 0.1848, 0.0449, 0.597], ["H", "4e", 0.1953, 0.5785, 0.1714], ["H", "4e", 0.1876, 0.644, 0.0173], ["H", "4e", 0.4053, 0.111, 0.6995], ["H", "4e", 0.4406, 0.0008, 0.8382], ["H", "4e", 0.3909, 0.5663, 0.0139], ["H", "4e", 0.5241, 0.242, 0.8816], ["Co", "2a", 0, 0, 0], ["C", "4e", 0.0687, 0.1504, 0.1211], ["C", "4e", 0.2306, 0.0763, 0.7081], ["C", "4e", 0.3169, 0.6063, 0.0921], ["C", "4e", 0.4066, 0.217, 0.3122], ["C", "4e", 0.4568, 0.1458, 0.3125], ["O", "4e", 0.2818, 0.0318, 0.8467], ["O", "4e", 0.2658, 0.0383, 0.1915], ["S", "4e", 0.1202, 0.2382, 0.1788], ["S", "4e", 0.1914, 0.6185, 0.5124]], "relaxed_in": "r²SCAN+rVV10", "starting_structure": "a measured one from the Crystallography Open Database"}, "ground_state": {"method": "r²SCAN+rVV10", "program": "dft", "energy_above_hull_meV_per_atom": 297, "magnetic_order": "ferromagnetic", "kind_of_order_is_decided_in_this_method": false}, "notes_on_the_results": {"notes": ["Electrons, whose edge lies at the zone-boundary point k = (0.5, 0, 0): 8.56 mₑ along a, 130 along b and 310 normal to the ab plane, with a harmonic mean of 23.5. Their density-of-states mass, that of one band with both spins which would hold as many carriers as all their valleys do, is 8.39 mₑ. At the edge's own wavevector, the next band of its spin lies 0.02 eV higher. Among the states within 0.1 eV of the edge, that vertical distance falls to zero. The other spin's edge lies about 1.02 eV higher.", "The valence band comes within 0.02 eV of its top at the zone-boundary point k = (0.5, 0, 0) too.", "Holes, whose edge lies at a point near k = (0.34, 0, −0.02): 5.05 mₑ along b, 22.3 at 9° from c and 52 at 9° from the normal to the bc plane, with a harmonic mean of 11.4. Their band comes within 0.02 eV of that edge at the zone-boundary point k = (0.5, 0, 0), where the gap counts as direct. Their density-of-states mass, that of one band with both spins which would hold as many carriers as all their valleys do, is 6.76 mₑ. At the edge's own wavevector, the next band of its spin lies 0.10 eV lower. Among the states within 0.1 eV of the edge, that vertical distance falls to zero. The other spin's edge lies about 0.16 eV lower.", "HSE06 puts the conduction bottom at Γ, so the electrons' masses may differ from these.", "The gap of these bands, 1.64 eV, is well under HSE06's, 3.75, but HSE06 can overstate the gaps of such compounds, so either may be the nearer.", "A check of the slopes at some points suggests that the interpolation makes the holes about 13% too heavy.", "The remaining notes are on the crystal's structure and ground state.", "Its volume ends 6% smaller than in the measured structure from which it began. The calculation leaves out thermal and zero-point expansion.", "The magnetic order is undecided, since the lowest states are too close to rank with confidence.", "The gap depends on the order: in r²SCAN+rVV10 and on the same k-points, another state, with opposed spins and no net moment, has a gap that is 0.06 eV wider."], "on_the_method": {"known_error": "We have no test on magnets or on crystals of molecules or on bands as narrow as its electrons' and holes', whose masses depend strongly on the functional, and whose real carriers often hop as small polarons."}}, "run_times": {"this_property": ["r²SCAN+rVV10 single point with band energies, 7 runs (74 atoms, 48 k-points, spin-polarised): from 65 s (bands at 2 k-points) to 9.8 min (bands at 320 k-points) on 16 vCPUs (Intel Xeon), summing to 27 min.", "BoltzTraP2, band interpolation and Boltzmann transport (74 atoms, 11 bands, 242 irreducible k-points): 10 s on 4 vCPUs (AMD EPYC).", "Together these used 7.2 vCPU-hours."]}}